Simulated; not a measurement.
{"formula": "BaRu6O12", "space_group": "P4/n", "property": "a calculation that gave no result", "of": {"calculation": "relaxation and ground state"}, "method": {"name": "r²SCAN", "program": "dft"}, "structure": {"origin_choice": 2, "cell": {"a": 9.967, "c": 9.502}, "sites": [["Ba", "2c", 0.25, 0.25, 0.125], ["Ba", "2c", 0.25, 0.25, 0.7047], ["Ru", "8g", 0.0814, 0.5966, 0.9188], ["Ru", "8g", 0.0814, 0.6041, 0.583], ["Ru", "8g", 0.0836, 0.6028, 0.2491], ["O", "8g", 0.0512, 0.3998, 0.2493], ["O", "8g", 0.0506, 0.3997, 0.5846], ["O", "8g", 0.0568, 0.3912, 0.9156], ["O", "8g", 0.0896, 0.7938, 0.9164], ["O", "8g", 0.0913, 0.798, 0.2496], ["O", "8g", 0.094, 0.7979, 0.5835]], "relaxed_in": null, "starting_structure": "a calculated one from the Materials Project"}, "notes_on_the_results": {"notes": ["It was stopped before it finished."]}, "run_times": {"relaxation_and_ground_state": ["The learned potential PET-MAD, first guess at the structure, which DFT may not use (76 atoms): 28 s on 4 vCPUs (Intel Xeon).", "r²SCAN single point, with its SCF unconverged, 3 runs (76 atoms, spin-polarised): from 20 min (3×3×3 k-mesh) to 38 min (36 k-points, light settings) on 4 vCPUs, summing to 94 min.", "r²SCAN single point, with its SCF unconverged, 20 runs (76 atoms, spin-polarised): from 11 min (36 k-points, light settings) to 3.5 h (96 k-points) on 16 vCPUs (AMD EPYC), summing to 12 h.", "r²SCAN single point, 16 runs (76 atoms, spin-polarised): from 4.7 min (36 k-points, light settings) to 1.9 h (96 k-points) on 16 vCPUs (AMD EPYC), summing to 4.7 h.", "r²SCAN single point, 23 runs (76 atoms, 36 k-points, spin-polarised, light settings): 7.5 min to 1.8 h each on 32 vCPUs, summing to 13 h.", "r²SCAN single point, 2 runs (76 atoms, 36 k-points, spin-polarised, light settings): 59 s to 2.0 min each on one H100 GPU.", "r²SCAN relaxation, 3 runs (76 atoms, 54 k-points, spin-polarised): from 2.2 min to 4.4 min (both of those: 7 steps) on 16 vCPUs (AMD EPYC), summing to 11 min.", "r²SCAN single point, 6 runs (76 atoms, 36 k-points, light settings): from 60 s to 6.3 min (both of those: spin-polarised) on 4 vCPUs, summing to 19 min.", "r²SCAN single point, 40 runs (spin-polarised): from 66 s to 4.1 min (both of those: 76 atoms, 36 k-points, light settings) on 16 vCPUs (AMD EPYC), summing to 87 min.", "r²SCAN relaxation, with its SCF unconverged, 3 runs (76 atoms, 54 k-points, spin-polarised): 54 min to 1.7 h each on 16 vCPUs (AMD EPYC), summing to 3.6 h.", "r²SCAN relaxation, out of memory (76 atoms, 54 k-points, spin-polarised): 13 s on 32 vCPUs (AMD EPYC).", "r²SCAN relaxation (76 atoms, 54 k-points, spin-polarised, 9 steps): 2.8 h on 32 vCPUs (AMD EPYC).", "Together these used 861 vCPU-hours and 2.9 min of an H100."]}}